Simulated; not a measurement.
{"formula": "CaNiAsH2", "space_group": "P6_3/mmc", "property": "Bader charges", "method": {"name": "r²SCAN, with Bader's analysis of the density", "program": "our DFT code", "known_error": "In our tests on over 100 crystals, our DFT code's and VASP's mean charges of an element differed by 0.01 e in the median, and by about 0.3 e at most, in perchlorates, where our DFT code's match a calculation with all the electrons."}, "notes": ["A Bader charge is not an oxidation state: in a salt it's usually smaller, and in an alloy it also counts how the atoms share the space.", "Our own script averages the atoms' charges, and gives any maximum of the density on a bond between two like atoms of a non-metal or metalloid to those atoms.", "Electrons between the atoms, as in an electride, count as an atom's unless the density has a maximum there."], "values": {"mean_charges_e": {"Ca": 1.46, "Ni": 0.0, "As": -0.68, "H": -0.39}, "mean_basin_volumes_Å3": {"Ca": 12.4, "Ni": 12.9, "As": 22.5, "H": 6.0}}, "structure": {"cell": {"a": 4.085, "c": 8.261}, "sites": [["Ca", "2a", 0, 0, 0], ["Ni", "2c", "1/3", "2/3", 0.25], ["As", "2d", "1/3", "2/3", 0.75], ["H", "4f", "1/3", "2/3", 0.0627]], "relaxed_in": "r²SCAN", "starting_structure": "a calculated one, made by putting other elements into a structure from the Materials Project or the Crystallography Open Database and relaxing it with the learned potential PET-OMat"}, "ground_state": {"method": "r²SCAN", "program": "our DFT code", "energy_above_hull_meV_per_atom": 0, "magnetic_order": "none"}, "run_times": {"this_property": ["Our DFT code, r²SCAN single point with Bader charges (10 atoms, 864 k-points): 20 s on 4 vCPUs (Intel Xeon)."]}}